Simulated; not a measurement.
{"formula": "Ce3O4Te", "space_group": "P4/mmm", "property": "relaxed structure and formation energy", "method": {"name": "r²SCAN+U (U = 1 eV on Ce)", "program": "dft", "known_error": "On oxides and halides of Ce and uranium in our tests, it missed measured formation enthalpies by 0.04 eV per atom on average."}, "notes": ["A learned potential took the relaxation's first steps, and DFT finished it. No distortion of lower symmetry was looked for, except any that an order of spins or orbitals brings, so the crystal may be unstable against one.", "The values with spin–orbit coupling rest on a further run, with no atom moved and the spins started along c. All the others leave it out.", "The hull is built from a list of measured and predicted phases of these elements, in the same method. Most of those were relaxed by a learned potential and then loosely by DFT, which in a few left the potential's cell as it was.", "The energies of the metals with a U, and of O₂, F₂ and Cl₂, each have a shift that is fitted to measured formation enthalpies.", "The states at the Fermi level are averaged over about 0.1 eV.", "A label such as Ce1 counts that element's sites, in the structure's order.", "Our list of phases has no other structure of this formula, so none was compared.", "The formation energy isn't corrected for spin–orbit coupling.", "r²SCAN+U can choose the wrong magnetic order, or give one to a crystal that really has none."], "caution": "Some of these results are doubtful; see the notes after them.", "values": {"formation_energy_eV_per_atom": -3.499, "energy_above_hull_meV_per_atom": 0, "band_gap_eV": 0.0, "states_at_fermi_level_per_eV_per_atom": 0.89, "unenhanced_sommerfeld_coefficient_mJ_per_K2_per_mol_of_atoms": 2.11, "density_g_per_cm3": 6.89, "volume_Å3_per_atom": 18.45, "magnetic_order": "ferromagnetic", "kind_of_order_is_decided_in_this_method": false, "net_moment_μB_per_formula_unit": 2.0, "band_gap_with_spin_orbit_eV": 0.0, "states_at_fermi_level_with_spin_orbit_per_eV_per_atom": 0.9, "dimensions_of_bonding": 3, "is_polar": false, "nearest_neighbours_Å": {"Ce–O": 2.3, "Ce–Te": 3.52}, "neighbours": {"Ce1": "8 O at 2.44 Å [CeO₈ cube]", "Ce2": "4 O at 2.30 Å and 4 Te at 3.52 Å [CeO₄Te₄ square antiprism]", "O": "4 Ce (2 at 2.30 and 2 at 2.44 Å)", "Te": "8 Ce at 3.52 Å"}, "shortest_distances_of_other_pairs_Å": {"Ce–Ce": 3.79}, "lowest_mixture_of_other_formulas": [{"formula": "Ce2O2Te", "space_group": "I4/mmm", "share_of_atoms": 0.625, "formation_energy_eV_per_atom": -3.327, "structure_is_from": "the Materials Project"}, {"formula": "CeO2", "space_group": "Fm-3m", "share_of_atoms": 0.375, "formation_energy_eV_per_atom": -3.768, "structure_is_from": "the Materials Project"}], "energy_above_that_mixture_meV_per_atom": -6}, "structure": {"cell": {"a": 3.992, "c": 9.258}, "sites": [["Ce", "1a", 0, 0, 0], ["Ce", "2h", 0.5, 0.5, 0.2738], ["O", "4i", 0, 0.5, 0.1508], ["Te", "1b", 0, 0, 0.5]], "relaxed_in": "r²SCAN+U (U = 1 eV on Ce)", "before_relaxation": {"source": "a calculated one from the Alexandria database", "space_group": "P4/mmm", "cell": {"a": 3.987, "c": 9.247}, "sites": [["Ce", "1a", 0, 0, 0], ["Ce", "2h", 0.5, 0.5, 0.2742], ["O", "4i", 0, 0.5, 0.1529], ["Te", "1b", 0, 0, 0.5]]}}, "notes_on_the_results": {"notes": ["Through its 8 O, Ce1 shares edges with 12 Ce. Through its 4 O and 4 Te, Ce2 shares faces with 5 Ce, edges with 8 Ce, and corners with 8 Ce.", "The formation energy is relative to Ce's fitted energy, O₂'s fitted energy and trigonal Te.", "The relaxed crystal is itself among the listed phases, one from Alexandria.", "The magnetic order is undecided, since the lowest states are too close to rank with confidence.", "An order of the f orbitals strains the crystal by up to 0.3% and shifts atoms by up to 0.03 Å, which is averaged out in the structure that is given. Before that averaging, Ce2 has 4 O (1 at 2.28, 2 at 2.30 and 1 at 2.31 Å).", "Occupations of the f shells' natural orbitals, out of 1 for each spin, with U = 1 eV on Ce: Ce1, majority 0.55, 0.09, 0.04, 0.03, 0.02 × 3 and minority 0.08, 0.03 × 2, 0.02 × 4; Ce2, majority 0.75, 0.04 × 2, 0.03 × 2, 0.02 × 2 and minority 0.03 × 4, 0.02, 0.01 × 2.", "The electrons with a U may settle in several states, and this is the lowest that a search found in this cell. The orbitals with a U have less symmetry than the starting structure, and the atoms were free to follow. The moment on Ce is the spin alone, without the orbital moment, which opposes the spin and is usually larger.", "The crystal comes out as a metal with its U, which suits insulators: a U favours moments, and an order of charges or orbitals that would open a gap can be missed."]}, "run_times": {"relaxation_and_ground_state": ["The learned potential PET-MAD, first guess at the structure, which DFT may not use (8 atoms): 11 s on 4 vCPUs (AMD EPYC).", "r²SCAN+U single point, 16 runs (8 atoms): from 36 s (32 k-points, spin-polarised, light settings) to 7.7 min (60 k-points, spin-polarised) on 4 vCPUs (Intel Xeon), summing to 39 min.", "r²SCAN+U single point, 15 runs (spin-polarised, light settings): from 75 s (16 atoms, 112 k-points) to 19 min (32 atoms, 60 k-points) on 16 vCPUs (Intel Xeon), summing to 54 min.", "r²SCAN+U single point (16 atoms, 405 k-points, spin-polarised): 29 min on 32 vCPUs (Intel Xeon).", "r²SCAN+U search for the lowest filling of the orbitals, 3 runs (8 atoms, spin-polarised, light settings): from 37 s (18 k-points) to 3.5 min (16 k-points) on 4 vCPUs (Intel Xeon), summing to 7.3 min.", "r²SCAN+U relaxation, 6 runs (spin-polarised): from 2.4 min (8 atoms, 252 k-points, 4 steps) to 10 min (16 atoms, 320 k-points, 2 steps) on 16 vCPUs (Intel Xeon), summing to 38 min.", "r²SCAN+U relaxation, 3 runs (16 atoms, spin-polarised): from 8.7 min (405 k-points, 2 steps) to 21 min (320 k-points, 7 steps) on 32 vCPUs (AMD EPYC), summing to 45 min.", "r²SCAN+U relaxation, with its SCF unconverged, 2 runs (16 atoms, spin-polarised): 5.2 min (320 k-points) and 5.4 min (144 k-points) on 16 vCPUs (Intel Xeon).", "r²SCAN+U single point with band energies, 2 runs (8 atoms, 640 k-points, spin-polarised): 2.1 min (bands at 421 k-points) and 2.3 min (bands at 25 k-points) on 16 vCPUs (Intel Xeon).", "r²SCAN+U single point with density of states (8 atoms, 128 k-points, 1,024-point k-mesh for the density of states, spin-polarised): 42 s on 16 vCPUs (Intel Xeon).", "r²SCAN+U+SOC single point with density of states (8 atoms, 128 k-points, 1,024-point k-mesh for the density of states): 4.3 min on 16 vCPUs (Intel Xeon).", "Together these used 73 vCPU-hours."]}}